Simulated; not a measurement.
{"formula": "Ce2AmO6", "space_group": "P-3m1", "property": "relaxed structure and formation energy", "method": {"name": "r²SCAN", "program": "dft", "known_error": "On compounds of Pa to Cm in our tests, with or without rVV10, it missed over 50 measured formation enthalpies by 0.07 to 0.08 eV per atom and 147 volumes by 2.2% on average."}, "notes": ["DFT took every step of the relaxation. No distortion of lower symmetry was looked for, except any that an order of spins or orbitals brings, so the crystal may be unstable against one.", "The values with spin–orbit coupling rest on a further run, with no atom moved and the spins started along c. All the others leave it out. With Pa to Cm we haven't tested the coupling's effect on the formation energy against measurement, and it can differ much between functionals and between programs.", "The hull is built from a list of measured and predicted phases of these elements, in the same method. Most of those were relaxed by a learned potential and then loosely by DFT, which in a few left the potential's cell as it was.", "In our tests the cohesive energies of Th to Cm missed by up to 1 eV per atom.", "The density takes Am's mass number as 243.", "The states at the Fermi level are averaged over about 0.1 eV.", "A label such as O1 counts that element's sites, in the structure's order.", "The formation energy is relative to fcc Ce, distorted double hcp Am (antiferromagnetic in r²SCAN, unlike the real metal) and O₂ molecules.", "Nearly all the compounds of Am from which the hull is built are copies of like elements' compounds, so a missing competing phase is likelier than usual.", "r²SCAN leaves the 4f electron of trivalent Ce at the Fermi level, which can make an insulator a metal. A partly filled 4f shell has several states in r²SCAN, and a calculation can end in one that is up to 0.1 eV per atom above the lowest.", "A partly filled 5f shell has several states in r²SCAN, and a calculation can end in one that is up to 0.1 eV per atom above the lowest, with another gap and another ranking of the magnetic orders. In our tests against measurement, r²SCAN bound trivalent americium too weakly, by about 0.8 eV for each Am atom, and tetravalent by 0.4. So it can make americium divalent where it really isn't.", "The moments on americium are the spins alone, without the orbital moment. In trivalent americium, the usual kind, the orbital moment cancels the spin, so americium may really have no moment.", "Americium has no stable isotope, so this crystal is radioactive.", "r²SCAN can give a metal moments that are too large, or that the real one lacks, and can choose the wrong order."], "caution": "Some of these results are doubtful; see the notes after them.", "structure": {"cell": {"a": 3.807, "c": 9.512}, "sites": [["Ce", "2d", "1/3", "2/3", 0.3332], ["Am", "1a", 0, 0, 0], ["O", "2c", 0, 0, 0.2489], ["O", "2d", "1/3", "2/3", 0.0802], ["O", "2d", "1/3", "2/3", 0.5831]], "relaxed_in": "r²SCAN", "before_relaxation": {"source": "a guess, made by putting other elements into another crystal's structure, with its cell estimated from like compounds, by learned potentials and a fit to DFT's volumes", "space_group": "P-3m1", "cell": {"a": 3.801, "c": 9.31}, "sites": [["Ce", "2d", "1/3", "2/3", 0.3326], ["Am", "1a", 0, 0, 0], ["O", "2c", 0, 0, 0.246], ["O", "2d", "1/3", "2/3", 0.079], ["O", "2d", "1/3", "2/3", 0.5837]]}}, "values": {"formation_energy_eV_per_atom": -3.498, "energy_above_hull_meV_per_atom": 11, "cohesive_energy_eV_per_atom": 6.53, "band_gap_eV": 0.0, "states_at_fermi_level_per_eV_per_atom": 0.25, "unenhanced_sommerfeld_coefficient_mJ_per_K2_per_mol_of_atoms": 0.59, "density_g_per_cm3": 8.61, "volume_Å3_per_atom": 13.27, "magnetic_order": "ferromagnetic", "kind_of_order_is_decided_in_this_method": false, "net_moment_μB_per_formula_unit": 5.0, "formation_energy_with_spin_orbit_eV_per_atom": -3.544, "band_gap_with_spin_orbit_eV": 0.0, "states_at_fermi_level_with_spin_orbit_per_eV_per_atom": 0.24, "dimensions_of_bonding": 3, "is_polar": false, "nearest_neighbours_Å": {"Am–O": 2.33, "Ce–O": 2.34}, "neighbours": {"Ce": "8 O (6 at 2.34, 1 at 2.38 and 1 at 2.41 Å) [CeO₈ cube]", "Am": "8 O (6 at 2.33 and 2 at 2.37 Å) [AmO₈ cube]", "O1": "3 Ce at 2.34 Å and 1 Am at 2.37 Å", "O2": "3 Am at 2.33 Å and 1 Ce at 2.41 Å", "O3": "4 Ce (3 at 2.34 and 1 at 2.38 Å)"}, "shortest_distances_of_other_pairs_Å": {"Ce–Ce": 3.81, "Am–Am": 3.81, "Ce–Am": 3.86}, "lowest_mixture_of_other_formulas": [{"formula": "CeO2", "space_group": "Fm-3m", "share_of_atoms": 0.667, "formation_energy_eV_per_atom": -3.718, "structure_is_from": "the Materials Project"}, {"formula": "AmO2", "space_group": "Fm-3m", "share_of_atoms": 0.333, "formation_energy_eV_per_atom": -3.092}], "energy_above_that_mixture_meV_per_atom": 11}, "notes_on_the_results": {"notes": ["Through its 8 O, Ce shares edges with 9 Ce and 3 Am. Through its 8 O, Am shares edges with 6 Ce and 6 Am.", "Another structure of this formula, one built by analogy in space group Immm, lies 3 meV per atom above the crystal, which counts as a tie, and has nearly the same volume.", "The relaxed crystal is itself among the listed phases, one built by analogy with a form of Ce₂ThO₆.", "The magnetic order is undecided, since the lowest states are too close to rank with confidence.", "Its electrons could fill whole bands, but these overlap the next by at least 1.04 eV. r²SCAN puts the filled 5f levels of americium too high and the empty ones too low, which can close a gap, and then makes its magnetic order unreliable. Such salts are usually insulators, so the real crystal may well have a gap."]}, "run_times": {"relaxation_and_ground_state": ["r²SCAN single point, 7 runs (spin-polarised): from 19 s (9 atoms, 144 k-points, light settings) to 42 s (18 atoms, 128 k-points, light settings) on 4 vCPUs (Intel Xeon), summing to 3.6 min.", "r²SCAN single point, 12 runs (spin-polarised): from 20 s (18 atoms, 72 k-points, light settings) to 2.1 min (18 atoms, 576 k-points) on 16 vCPUs, summing to 11 min.", "r²SCAN relaxation, 4 runs (spin-polarised): from 61 s (9 atoms, 400 k-points, 7 steps) to 17 min (36 atoms, 48 k-points, 11 steps) on 16 vCPUs (Intel Xeon), summing to 22 min.", "r²SCAN single point with band energies, 3 runs (9 atoms, 1,152 k-points, spin-polarised): from 34 s (bands at 235 k-points) to 48 s (bands at 86 k-points) on 16 vCPUs (Intel Xeon), summing to 1.9 min.", "r²SCAN single point with density of states (9 atoms, 144 k-points, 1,152-point k-mesh for the density of states, spin-polarised): 12 s on 16 vCPUs (Intel Xeon).", "r²SCAN+SOC single point with density of states (9 atoms, 144 k-points, 1,152-point k-mesh for the density of states): 97 s on 16 vCPUs (Intel Xeon).", "Together these used 10 vCPU-hours."]}}